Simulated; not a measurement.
{"formula": "Cs2HfCl5F", "space_group": "I4mm", "property": "refractive index and optical absorption", "method": {"name": "r²SCAN+rVV10 by independent particles, moved to HSE06's gap, without excitons, local fields, phonons or spin–orbit coupling", "program": "dft", "known_error": "In our tests on 54 crystals with direct gaps over 1.2 eV, it missed the refractive index measured below the gap by 3% on average, while Abbe numbers were about a quarter too high, and absorption near the edge was often only half the measured."}, "notes": ["The onsets rest on HSE06's gap, which is too narrow in such halides, and leave out excitons, which lower a real edge and so take back part of that error. In our tests on five, that gap lay from 1.5 eV under the measured edge of absorption to 0.3 above it.", "The remaining notes are on the crystal's structure and ground state.", "The gap of a halide in r²SCAN+rVV10 is typically 25 to 35% too narrow, by our tests."], "structure": {"cell": {"a": 7.202, "c": 10.251}, "sites": [["Cs", "4b", 0, 0.5, 0], ["Hf", "2a", 0, 0, 0.2471], ["Cl", "2a", 0, 0, 0.4895], ["Cl", "8c", 0.2415, 0.2415, 0.2489], ["F", "2a", 0, 0, 0.0572]], "relaxed_in": "r²SCAN+rVV10", "starting_structure": "a calculated one from the Alexandria database"}, "values": {"refractive_index_at_long_wavelengths": 1.71, "electronic_permittivity": 2.91, "refractive_index_at_589_nm": 1.73, "refractive_index_at_589_nm_by_polarisation": {"across c": 1.74, "along c": 1.7}, "birefringence_at_long_wavelengths": 0.035, "birefringence_at_589_nm": 0.039, "abbe_number": 41, "onset_of_direct_absorption_at_1_per_μm_eV": 5.68, "onset_above_band_gap_eV": 0.13, "onset_of_direct_absorption_at_10_per_μm_eV": 5.95, "direct_absorption_at_589_nm_per_μm": 0, "efficiency_of_an_ideal_solar_cell_0.5_μm_thick_by_direct_absorption_percent": 0.0}, "ground_state": {"method": "r²SCAN+rVV10", "program": "dft", "energy_above_hull_meV_per_atom": 20, "magnetic_order": "none"}, "notes_on_the_results": {"notes": ["Every transition is moved up by 0.94 eV, which makes the least direct gap 5.56 eV, as in HSE06. That is also its band gap, to within 0.02 eV.", "The transition across r²SCAN+rVV10's least direct gap, at Γ, is forbidden or nearly so: its Kane energy 2|p|²/m is under 0.01 eV. The first transition at that point whose mean Kane energy is 1 eV or more lies 0.41 eV higher.", "Some polarisation reaches 1 per μm at 5.65 eV, and at 6.04 eV all of them do, a spread of 0.39 eV. By axis, it is first reached at 5.65 eV across c and 6.04 eV along c.", "Up to 13 eV, the mean ε₂, smoothed by 0.1 eV, has peaks of 2.4 at 6.2 eV, 2.5 at 6.9 eV and 4.2 at 9.5 eV."]}, "run_times": {"this_property": ["HSE06 single point with band energies (9 atoms, 3×3×3 k-mesh, bands at 6 k-points): 29 s on 16 vCPUs (Intel Xeon).", "r²SCAN+rVV10 single point with independent-particle optics (9 atoms, 75 k-points, 96 bands, k·p interpolation between the k-points): 32 s on 4 vCPUs (AMD EPYC).", "r²SCAN+rVV10 single point with independent-particle optics (9 atoms, 75 k-points, 1 k-point for the optics, 32 empty bands): 22 s on 4 vCPUs (AMD EPYC).", "Together these used 11 vCPU-minutes."]}}